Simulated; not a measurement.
{"formula": "PdSe2S4Br2", "space_group": "P-1", "property": "orbital make-up of the electronic states", "method": {"name": "r²SCAN+rVV10, with Löwdin's projections of the states", "program": "our DFT code", "known_error": "In our tests on 61 crystals, our DFT code and VASP agreed within 0.05 eV on a centre and 1 point on a share nine times in ten, but another choice of orbitals often changes a share by 10 to 60% of itself, and typically moves a centre by 0.1 eV, or by 0.3 for an early metal's d and 0.7 for a metal's p."}, "notes": ["Our DFT code projects the states on free atoms' orbitals, made orthogonal by Löwdin's method, and our own script averages over energy, so counts and shares are approximate.", "A shell's centre is the mean energy of the middle 80% of its filled states, over all its element's atoms, and its marks are the means around their 10% and 90% points. Its count includes its share of the bonds, so a formally empty shell has one too.", "Energies are from the valence-band top, and states are counted down to −12 eV, or −17 for Se 4p, S 3p and Br 4p. A shell may have gaps between its marks, so its centre is a mean and needn't be a level. Weight in a distant band can pull a mark far out, and the centre too.", "The shares of the highest filled and the lowest empty state are means over any states that are degenerate with them. Those within 0.3 eV can differ, since a flatter band nearby can outweigh that state.", "The rest of the states lies in shells that aren't named, such as most elements' outer s, or in no orbital, as between the atoms. Most metals' empty p shells aren't projected on, so their neighbours' counts and shares take in part of that weight.", "These states are calculated without spin–orbit coupling, which would split Br 4p and Se 4p.", "The remaining notes are on the crystal's structure and ground state.", "In our tests on compounds of Rh, Ir, Pd, Pt or Au with oxygen or a halogen, the gap in r²SCAN+rVV10 was typically 30 to 50% narrower than HSE06's, which may itself be too wide."], "structure": {"cell": {"a": 4.314, "b": 7.426, "c": 7.939, "alpha": 64.62, "beta": 83.17, "gamma": 84.92}, "sites": [["Pd", "1a", 0, 0, 0], ["Se", "2i", 0.1887, 0.7357, 0.2769], ["S", "2i", 0.0403, 0.5208, 0.7395], ["S", "2i", 0.1242, 0.2409, 0.4818], ["Br", "2i", 0.3934, 0.8517, 0.8413]], "relaxed_in": "r²SCAN+rVV10", "starting_structure": "a calculated one from the Open Quantum Materials Database"}, "values": {"filled_shells": {"Pd 4d": {"electrons_per_atom": 8.9, "centre_eV": -2.23, "lower_mark_eV": -4.5, "upper_mark_eV": -0.5}, "Se 4p": {"electrons_per_atom": 3.8, "centre_eV": null, "lower_mark_eV": null, "upper_mark_eV": -1.1}, "S 3p": {"electrons_per_atom": 4.1, "centre_eV": null, "lower_mark_eV": null, "upper_mark_eV": -0.6}, "Br 4p": {"electrons_per_atom": 5.4, "centre_eV": -2.01, "lower_mark_eV": -4.3, "upper_mark_eV": -0.5}}, "shares_within_0.3_eV_of_the_valence_band_top_percent": {"S 3p": 32, "Br 4p": 31, "Pd 4d": 25, "Se 4p": 8, "the rest": 4}, "shares_within_0.3_eV_of_the_conduction_band_bottom_percent": {"Pd 4d": 30, "Se 4p": 27, "Br 4p": 22, "S 3p": 12, "the rest": 9}, "shares_of_the_highest_filled_state_percent": {"S 3p": 65, "Pd 4d": 10, "Se 4p": 10, "Br 4p": 9, "the rest": 5}, "shares_of_the_lowest_empty_state_percent": {"Se 4p": 30, "Pd 4d": 28, "Br 4p": 18, "S 3p": 14, "the rest": 11}}, "ground_state": {"method": "r²SCAN+rVV10", "program": "our DFT code", "energy_above_hull_meV_per_atom": 35, "magnetic_order": "none"}, "notes_on_the_results": {"notes": ["Part of Se 4p lies far down, among the s bands, which pull its lower mark down to −8.4 eV, and can pull its centre too, which comes out at −4.04 eV, so neither is given as a value.", "Part of S 3p lies far down, among the s bands, which pull its lower mark down to −8.6 eV, and can pull its centre too, which comes out at −3.41 eV, so neither is given as a value."]}, "run_times": {"this_property": ["Our DFT code, r²SCAN+rVV10 single point with density of states (9 atoms, 96 k-points, 936-point k-mesh for the density of states): 60 s on 16 vCPUs (Intel Xeon)."]}}